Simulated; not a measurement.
{"formula": "Ca6AuIn2", "space_group": "P4_2/mnm", "property": "optical response and colour of a metal", "method": {"name": "r²SCAN", "program": "dft", "known_error": "In our tests on 21 metals, its reflectance near 633 nm missed the measured one by 4 percentage points in the median, but by 19 to 28 in copper, TiN and AuAl₂, and in an earlier test by 38 in VN."}, "notes": ["The spectrum is that of independent particles, without local fields or spin–orbit coupling. The free electrons' damping isn't calculated, but taken as 0.1 eV. The transitions between bands are smeared by 0.1 eV, and their lifetimes, which would smooth peaks and dips, are left out.", "A reflectance is a flat surface's at normal incidence, and the colour is that of its mirror reflection in daylight. They and ε are means over polarisations. The film is free-standing and has that mean ε, and the sunlight is AM1.5G. The sphere is far smaller than the wavelength, and a value for a range is a mean over photon energy.", "The lowest plasmon is taken as the first energy at which ε₁ rises through zero with an ε₂ under 2, or under 5 if that zero is sharp. The strongest peak of energy loss can lie far higher. Over 8 eV ε₁ often grazes zero, so the plasmon can be many eV wide, and another zero could have counted. Its energy hasn't been tested against measurement."], "structure": {"cell": {"a": 10.226, "c": 5.359}, "sites": [["Ca", "4f", 0.384, 0.384, 0], ["Ca", "8i", 0.0349, 0.2983, 0], ["Au", "2a", 0, 0, 0], ["In", "4g", 0.2865, 0.7135, 0]], "relaxed_in": "r²SCAN", "starting_structure": "a calculated one from the Alexandria database"}, "values": {"unscreened_plasma_energy_of_free_electrons_eV": 1.74, "least_unscreened_plasma_energy_over_polarisations_eV": 1.3, "polarisation_of_plasmon_and_onset": "across c", "lowest_plasmon_eV": 10.45, "interband_onset_eV": null, "reflectance_percent": {"450 nm": 65, "550 nm": 67, "633 nm": 67, "650 nm": 68}, "permittivity_at_633_nm": {"ε1": -11, "ε2": 13}, "interband_ε2": {"0.5 eV": 56, "0.75 eV": 52, "1 eV": 56, "1.25 eV": 33, "1.5 eV": 25, "2 eV": 12, "3 eV": 3.3, "5 eV": 4.2}, "plasmonic_quality_−ε1/ε2_at_633_nm": 0.84, "colour_CIELAB": {"L*": 85, "a*": 1, "b*": 3, "C*": 3}, "sunlight_absorbed_by_an_opaque_piece_percent": 34, "daylight_through_a_10_nm_film_percent": 39, "width_of_hyperbolic_range_eV": 0.0, "absorption_of_a_small_sphere_in_water_um2_per_um3": {"400 to 700 nm": 39, "700 to 1350 nm": 4.5}, "mean_interband_ε2_from_800_to_2500_nm": 45}, "ground_state": {"method": "r²SCAN", "program": "dft", "energy_above_hull_meV_per_atom": 17, "magnetic_order": "none"}, "notes_on_the_results": {"notes": ["The free electrons' plasma energy is 1.74 eV (1.9 across c and 1.3 along c). The plasmon is given for light polarised across c, where the crystal conducts best. That polarisation's ε₁ first rises through zero at 0.16 eV, but with an ε₂ of 107 that is too damped to count as a plasmon. The lowest zero that is sharp, or has little loss, is the plasmon at 10.45 eV.", "Up to 8 eV, the mean ε₂ of the transitions between bands has a local peak of 4.6 at 5.4 eV. For light polarised across c, the ε₂ of the transitions between bands is already over 1 at 0.3 eV, the lowest energy that is looked at, so no onset is given. A clear window, in which it stays under 1 just above the plasmon, is looked for only where the plasmon lies under 5 eV.", "Between 0.5 and 5 eV, a small sphere of it in water absorbs with its most prominent peak at 3.15 eV, where its cross-section for each volume is 103 μm² per μm³ and ε is −3.2 + 2.8i for the polarisation that absorbs most. The sphere's plasmon needs ε₁ near −3.5 and a small ε₂.", "From 4.78 eV to 5.22 eV, ε₁ is negative for one polarisation and positive for another, and that is the widest of several such stretches. But to count as hyperbolic it has to be larger in size than ε₂ in both, and no such range is 0.05 eV wide. Within that stretch it comes nearest at 4.96 eV, where ε is 0.54 + 4.0i across c and −0.58 + 4.4i along c."]}, "run_times": {"this_property": ["r²SCAN single point with independent-particle optics (18 atoms, 108 k-points, 316 bands, k·p interpolation between the k-points): 3.8 min on 4 vCPUs (AMD EPYC)."]}}